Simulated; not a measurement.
{"formula": "Ca2MnHfO6", "space_group": "P2_1/c", "property": "surface energy and band edges", "of": {"face": "(1 0 -1)", "termination": "O, with O at 0.12 Å and O at 0.73 Å beneath it as cut"}, "method": {"name": "r²SCAN+U (U = 1.7 eV on Mn) on a slab, with HSE06 for the band edges that are marked so", "program": "dft", "known_error": "Magnets with a gap are untested, and on ten faces of other crystals ionisation energies were on average 0.8 eV too low in r²SCAN and 0.4 eV off in HSE06, and up to 1.7 and 1.1 too low. No slab in those tests had a U."}, "notes": ["The slab was started in the crystal's magnetic order, and no other was tried at the face.", "The band edges are the crystal's own, and leave out the face's states in the gap.", "The moments are sizes, for each element's outermost atoms, however deep those lie. Each is within a sphere whose radius is about 0.4 of its atom's shortest bond, so a change in that bond at the face changes the value by that alone.", "The cut breaks 14.1 Ca–O (2.35 to 2.60 Å), 4.7 Hf–O (2.07 Å) and 4.7 Mn–O (1.91 Å) bonds per nm², for the two new faces together.", "With a U, the d or f electrons at a face may have several states, and no other was sought.", "The slab is bare and stoichiometric. A learned potential (PET-OMat) chose its cut and starting positions, from which r²SCAN+U relaxed it, with its middle held. A reconstruction may have been missed.", "The values leave out spin–orbit coupling.", "The remaining notes are on the crystal's structure and ground state.", "In our tests on oxides, the gap in r²SCAN with a U missed measured ones by 0.5 eV on average, and was about as often too wide as too narrow.", "r²SCAN+U can choose the wrong magnetic order, or give one to a crystal that really has none."], "caution": "The crystal's structure or ground state is in some doubt; see the notes after the results.", "structure": {"cell": {"a": 5.414, "b": 5.51, "c": 9.392, "beta": 124.86}, "sites": [["Ca", "4e", 0.2388, 0.0438, 0.7489], ["Mn", "2a", 0, 0, 0], ["Hf", "2d", 0.5, 0, 0.5], ["O", "4e", 0.1525, 0.2178, 0.4564], ["O", "4e", 0.2385, 0.6993, 0.4566], ["O", "4e", 0.3222, 0.0228, 0.2394]], "relaxed_in": "r²SCAN+U (U = 1.7 eV on Mn)", "starting_structure": "a calculated one from the Alexandria database", "slab": {"atoms": 60, "thickness_A": 16.2, "surface_cell": {"a": 5.51, "b": 7.71, "gamma": 90.0}}}, "values": {"surface_energy_J_per_m2": 1.49, "ionisation_energy_eV": 6.55, "electron_affinity_eV": 3.91, "ionisation_energy_hse06_eV": 7.2, "electron_affinity_hse06_eV": 3.49, "gap_at_face_eV": 1.59, "filled_surface_states_above_valence_top_eV": 0.55, "empty_surface_states_below_conduction_bottom_eV": 0.51, "tensile_surface_stress_averaged_over_directions_N_per_m": 1.7, "outer_atoms_move_out_from_slab_middle_A": {"O": -0.25}, "moment_within_spheres_of_topmost_atoms_μB": {"Mn": 2.43}, "their_moment_within_spheres_in_the_crystal_μB": {"Mn": 2.6}}, "ground_state": {"method": "r²SCAN+U", "program": "dft", "energy_above_hull_meV_per_atom": 5, "magnetic_order": "antiferromagnetic"}, "notes_on_the_results": {"notes": ["The remaining notes are on the crystal's structure and ground state.", "In rougher runs, whose k-points may differ, another magnetic order lies only 0.9 meV per Mn above the one that is given, and has a gap in r²SCAN+U that is about 0.3 eV wider."]}, "run_times": {"this_property": ["The learned potential PET-OMat, first guess at the structure, which DFT may not use (20 atoms): 7 s on 4 vCPUs (AMD EPYC).", "The learned potential PET-OMat, screening and relaxations of candidate slabs, 3 runs (at most 96 atoms): from 90 s (1 face) to 4.9 min (14 faces) on 16 vCPUs (Intel Xeon), summing to 8.0 min.", "r²SCAN+U single point, 13 runs (spin-polarised): from 13 s (20 atoms, 60 k-points) to 2.0 min (60 atoms, 16 k-points, cell with vacuum) on 16 vCPUs (Intel Xeon), summing to 13 min.", "r²SCAN+U relaxation in a fixed cell, 6 runs (9 k-points, spin-polarised, cell with vacuum): from 39 s (40 atoms, 5 steps) to 1.9 min (60 atoms, 7 steps) on 16 vCPUs (Intel Xeon), summing to 8.6 min.", "r²SCAN+U single point with band energies, 4 runs (spin-polarised): from 15 s (20 atoms, 36 k-points, bands at 1 k-point) to 4.9 min (60 atoms, 12 k-points, bands at 29 k-points, cell with vacuum) on 16 vCPUs (Intel Xeon), summing to 15 min.", "HSE06 single point with band energies (20 atoms, 36 k-points, bands at 5 k-points, spin-polarised): 97 s on 16 vCPUs (Intel Xeon).", "HSE06 single point, 3 runs (40 atoms, spin-polarised, cell with vacuum): from 2.4 min to 3.1 min (both of those: 6 k-points) on 16 vCPUs (Intel Xeon), summing to 8.2 min.", "Together these used 14 vCPU-hours.", "These runs were for 3 cuts of its faces together."]}}